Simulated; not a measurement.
{"formula": "NiRhCu14", "space_group": "Amm2", "property": "plasma frequency and Fermi velocity", "method": {"name": "r²SCAN", "program": "The DFT code and BoltzTraP2 26.3.1", "known_error": "In our tests on 28 metals, its plasma frequencies missed the measured ones by 13% in the median and were mostly too high, most of all in the magnets Fe and FeSn, at 1.7 and 2.6 times the measured."}, "notes": ["BoltzTraP2 interpolated the bands from 9933 irreducible k-points. The sums over the Fermi surface are at 300 K, without spin–orbit coupling. The plasma frequency is Drude's, unscreened. All electrons are taken to have one mean free path λ, which isn't calculated. Correlations that make electrons heavier are left out."], "structure": {"cell": {"a": 8.294, "b": 5.079, "c": 8.78}, "sites": [["Ni", "2a", 0, 0, 0], ["Rh", "2a", 0, 0, 0.4983], ["Cu", "2b", 0.5, 0, 0.1638], ["Cu", "2b", 0.5, 0, 0.6645], ["Cu", "4c", 0.248, 0, 0.831], ["Cu", "4c", 0.2535, 0, 0.3295], ["Cu", "4d", 0, 0.2485, 0.2477], ["Cu", "4e", 0.5, 0.2486, 0.913], ["Cu", "8f", 0.2523, 0.2476, 0.0806]], "relaxed_in": "r²SCAN", "starting_structure": "a calculated one from the Alexandria database"}, "values": {"plasma_frequency_eV": 4.85, "rms_fermi_velocity_1e5_m_per_s": 4.86, "resistivity_times_mean_free_path_1e-16_ohm_m2": 11.1, "lowest_plasma_frequency_eV": 4.79, "highest_plasma_frequency_eV": 4.88, "resistivity_times_mean_free_path_along_best_axis_1e-16_ohm_m2": 10.3, "resistivity_times_mean_free_path_along_worst_axis_1e-16_ohm_m2": 12.3}, "ground_state": {"method": "r²SCAN", "program": "dft", "energy_above_hull_meV_per_atom": 19, "magnetic_order": "none"}, "notes_on_the_results": {"notes": ["The plasma frequency is 4.88 eV along a, 4.86 along c and 4.79 along b, with a root mean square of 4.85. On their own k-mesh, these sums have 0.44 states per eV and atom at the Fermi level.", "The resistivity times λ is 10.3 × 10⁻¹⁶ Ω m² along b, 10.9 along c and 12.3 along a, with a harmonic mean of 11.1."]}, "run_times": {"this_property": ["r²SCAN single point with band energies, 37 runs (16 atoms, 256 k-points): from 45 s (bands at 78 k-points) to 2.5 min (bands at 523 k-points) on 16 vCPUs, summing to 67 min.", "BoltzTraP2, band interpolation and Boltzmann transport, 4 runs (16 atoms, 8 bands): from 5 s (496 irreducible k-points) to 12 s (1,296 irreducible k-points) on 4 vCPUs (AMD EPYC), summing to 29 s.", "BoltzTraP2, band interpolation and Boltzmann transport, 2 runs (16 atoms, 8 bands): 46 s (3,430 irreducible k-points) and 5.8 min (9,933 irreducible k-points) on 32 vCPUs (AMD EPYC).", "Together these used 22 vCPU-hours."]}}